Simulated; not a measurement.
{"formula": "FeIrSb6", "space_group": "C2/m", "property": "altermagnetism and spin splitting", "method": {"name": "r²SCAN+rVV10", "program": "dft", "known_error": "Its classing of a given order agreed with a second analysis for all 137 antiferromagnets in our tests, so it is as sure as the calculated order and structure."}, "notes": ["In the calculated order, spins are opposed in all of the Fe–Fe pairs at 4.61 Å and in none at 6.50 Å. The real crystal's pattern can be another.", "The values leave out spin–orbit coupling.", "The remaining notes are on the crystal's structure and ground state.", "r²SCAN puts the magnetic metals Cr, Fe and Co too low in energy beside many of their compounds, so one that has been made can seem unstable, most of all where that element is among its competing phases.", "r²SCAN+rVV10 can give a metal moments that are too large, or that the real one lacks, and can choose the wrong order."], "caution": "The crystal's structure or ground state is in some doubt; see the notes after the results.", "structure": {"cell": {"a": 13.081, "b": 9.226, "c": 9.222, "beta": 135.16}, "sites": [["Fe", "4e", 0.25, 0.25, 0], ["Ir", "4f", 0.25, 0.25, 0.5], ["Sb", "4i", 0.1511, 0, 0.3131], ["Sb", "4i", 0.1594, 0, 0.999], ["Sb", "8j", 0.0038, 0.3387, 0.6595], ["Sb", "8j", 0.1613, 0.3446, 0.1566]], "relaxed_in": "r²SCAN+rVV10", "starting_structure": "a calculated one from the Alexandria database"}, "values": {"is_altermagnet": false, "largest_spin_moment_within_a_sphere_μB": 1.49, "best_other_order_less_best_altermagnet_meV_per_magnetic_atom": -1.2}, "ground_state": {"method": "r²SCAN+rVV10", "program": "dft", "energy_above_hull_meV_per_atom": 26, "magnetic_order": "antiferromagnetic"}, "notes_on_the_results": {"notes": ["It isn't an altermagnet, since a translation takes one spin's atoms to the other's, which makes the two spins' bands the same at every k-point. Of the orders that were searched, the best altermagnet lies 1.2 meV per Fe higher. That compares the best order of each sort on the structure and k-points of the search's rougher runs, and so leaves out what each gains by relaxing.", "The remaining notes are on the crystal's structure and ground state.", "The ground state's bands, in r²SCAN+rVV10, touch or overlap only slightly, and that functional can close a real gap."]}}